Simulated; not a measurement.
{"formula": "Li2PbP2O7", "space_group": "R32", "property": "band gap", "method": {"name": "HSE06, without phonons or spin–orbit coupling, but for the values that name the coupling", "program": "dft", "known_error": "In our tests on 56 compounds of Tl, Pb or Bi, HSE06 without spin–orbit coupling missed the measured gap by 0.5 eV on average, and was usually too wide."}, "notes": ["The change that spin–orbit coupling makes to the gap is from HSE06 made self-consistent with it.", "In our tests on 16 gaps under 4 eV, HSE06 with the coupling was 0.2 eV narrower than measured on average, and it can be 1 eV narrower in an ionic crystal.", "Coordinates of k are in the reciprocal axes of the conventional cell."], "values": {"band_gap_eV": 5.92, "gap_type": "indirect", "valence_top_at": "zone-boundary point k = (0, 0, 1.5)", "conduction_bottom_at": "zone-boundary point k = (0.5, 0, 0.5)", "least_direct_gap_eV": 5.99, "least_direct_gap_at": "zone-boundary point k = (0, 0, 1.5)", "band_gap_with_spin_orbit_eV": 5.28, "least_direct_gap_with_spin_orbit_eV": 5.37}, "structure": {"cell": {"a": 5.27, "c": 21.622}, "sites": [["Li", "6c", 0, 0, 0.245], ["Pb", "3a", 0, 0, 0], ["P", "6c", 0, 0, 0.4265], ["O", "3b", 0, 0, 0.5], ["O", "18f", 0.029, 0.2905, 0.4068]], "relaxed_in": "r²SCAN", "starting_structure": "a calculated one from the Alexandria database"}, "ground_state": {"method": "r²SCAN", "program": "dft", "energy_above_hull_meV_per_atom": 60, "band_gap_eV": 5.04, "band_gap_with_spin_orbit_eV": 4.39, "magnetic_order": "none"}, "run_times": {"this_property": ["HSE06 single point with band energies, 2 runs (12 atoms, bands at 3 k-points): 18 s (36 k-points) and 18 s (25 k-points) on 16 vCPUs (Intel Xeon).", "HSE06+SOC single point with band energies (12 atoms, 25 k-points, bands at 3 k-points): 85 s on 16 vCPUs (Intel Xeon).", "Together these used 32 vCPU-minutes."]}}